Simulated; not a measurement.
{"formula": "YSc2Hf", "space_group": "R3m", "property": "altermagnetism and spin splitting", "method": {"name": "r²SCAN", "program": "dft", "known_error": "Its classing of a given order agreed with a second analysis for all 137 antiferromagnets in our tests, so it is as sure as the calculated order and structure."}, "notes": ["The values leave out spin–orbit coupling.", "The remaining notes are on the crystal's structure and ground state.", "r²SCAN can give a metal moments that are too large, or that the real one lacks, and can choose the wrong order."], "values": {"is_altermagnet": false, "largest_spin_moment_within_a_sphere_μB": 0.43}, "structure": {"cell": {"a": 3.34, "c": 32.347}, "sites": [["Y", "3a", 0, 0, 0], ["Sc", "3a", 0, 0, 0.2452], ["Sc", "3a", 0, 0, 0.4238], ["Hf", "3a", 0, 0, 0.8352]], "relaxed_in": "r²SCAN", "starting_structure": "a calculated one from the Alexandria database"}, "ground_state": {"method": "r²SCAN", "program": "dft", "energy_above_hull_meV_per_atom": 104, "magnetic_order": "antiferromagnetic"}, "notes_on_the_results": {"notes": ["In the calculated order, spins are parallel out to 7.54 Å, and opposed in all of the Sc2–Y pairs at 8.09 Å and in none at 8.25 Å. An element's sites are numbered as they come in the structure. The real crystal's pattern can be another.", "It isn't an altermagnet, since a translation takes one spin's atoms to the other's, which makes the two spins' bands the same at every k-point. None of the orders that were searched is one."]}}